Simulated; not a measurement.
{"material": "amorphous SiO₂/largely crystalline HfO₂ with an oxide layer of 50% Sn and 50% Ti, at 10.9×10¹⁴ cations/cm²", "family": "thinner and thicker dipole layers between amorphous silica and largely crystalline hafnia", "design": {"dopant": "Ti", "codopant": "Sn", "share": 50, "cations": 12}, "added_cations_1e14_per_cm2": {"Sn": 5.44, "Ti": 5.44}, "method": "Learned potentials made this structure. NEP89 quenched the two films, and PET-MAD relaxed them, and then, with every mass set to 25 u, melted the middle of the stack at 5000 K, held it at 3200 K for 4.5 ps, cooled it to 1400 K in 9 ps and then to 100 K, and relaxed it. r²SCAN at 500 eV (PAW, Γ point, dipole correction) then relaxed it for up to 12 steps, towards 0.12 eV/Å. Atoms tagged 0 stayed where the potentials put them, and those tagged 2 moved as one body. The undoped stacks' and crystalline oxides' values were calculated beforehand in the DFT code, with the same PAW files. A threshold shift is the vacuum step of a blank, which is the same stack with a layer of HfO₂, less this stack's. The blank's layer has as many cations as this one. What HSE06 adds to the blank is taken from a blank with eight. No cell was tested for whether bonds still join the silica to the hafnia.", "check_against_measurements": "At this dose the method failed its check. With La, Al and Y, mean shifts from the blank were 0.37 V off, where predicting no shift gives 0.29, though the three came out in the measured order. From the stack with no layer, which wasn't the check's zero, they were 0.20 V off. The measured values were interpolated or scaled from other doses, and the other elements and quantities are unchecked at this one. No measured shift was compared for Sn. Measured with Ti alone, in other stacks: about +0.25 V for 1 nm of its oxide (Maeng et al., Applied Physics Letters 96, 082905, 2010).", "limits": "There is no silicon channel, gate metal or fixed charge, and the layer was put at the interface by hand. The potentials have no explicit long-range electrostatics. PET-MAD's energies favour large dipoles more than r²SCAN's do, so it probably exaggerates differences between layers. The slab's free faces can set its gap. The melt's height is fixed by an assumed volume for each oxide, which the added thickness mostly repeats.", "note": "This is one small glass. Its step scatters from glass to glass by 0.6 to 1.2 V, depending on the layer, so only the mean of many is a prediction. A state's shares are as the DFT code divides it among the atoms, and another division would give other shares.", "zero_of_the_shifts": "The blank only adds HfO₂ to HfO₂, which should shift nothing, yet its vacuum step lies 0.41 ± 0.05 V from that of the stack with no layer, for an unknown cause. So the zero of these shifts is unsure by about that much, and those from the blank were mostly more negative than the measured ones. This layer's mean shift is negative from the blank and positive from the stack with no layer, so the calculation doesn't show which way it moves a threshold.", "threshold_shift_of_all_cells_V": {"mean": -0.137, "standard_error": 0.065, "cells": 120, "mean_from_the_stack_with_no_layer": 0.294}, "r2SCAN": {"vacuum_step_hafnia_less_silica_eV": -2.632, "slab_gap_eV": 2.373, "highest_filled_state_shares": {"O": 0.96, "Si": 0.03, "Hf": 0.0, "Ti": 0.0, "Sn": 0.01}, "lowest_empty_state_shares": {"O": 0.26, "Si": 0.0, "Hf": 0.02, "Ti": 0.63, "Sn": 0.08}, "threshold_shift_V": 1.535, "largest_force_left_eV_per_angstrom": 0.073, "dopants": {"Sn": {"effective_coordination_number": 5.12, "oxygen_bond_angstrom": 2.031, "share_of_its_oxygens_on_Si": 0.21, "share_of_its_oxygens_on_Hf": 0.61}, "Ti": {"effective_coordination_number": 4.46, "oxygen_bond_angstrom": 1.882, "share_of_its_oxygens_on_Si": 0.33, "share_of_its_oxygens_on_Hf": 0.5}}, "Si_O_Si_bridges": 41, "oxygens_on_one_Si": 14, "O_O_bonds": 0}, "structure_from_the_learned_potentials": {"cell_angstrom": [10.5, 10.5, 31.0], "elements": "O O Si O Si Si Si O O O O Si O O O O O O O Si O Si O Si O Si Si O O Si O Si O O O O O Si O O Si O Si Si O O Si O O O O Si Si O O O Si O Si O O O O O O O O Si O Si Si O O O O O Hf O O Hf Hf Hf O O Hf O O O O O Hf O O Hf Hf Hf Hf O O O O O Hf O Hf O O O Hf O O O O O O O Hf Hf Hf Hf Hf O Hf Hf O O O O O O Hf O O Hf O O O Hf O O Hf O O O Ti O Sn O O Sn O Ti O O O Sn Sn O O O Ti O Ti O O O O O O Ti Ti Sn O O O Sn O O O O", "tags": "101011100100100101101010100100100100001110111010000001001110011101100010112121111111211222211212121111211221211222221111112121111111211112211111111111111111111111111111111111111111", "positions_angstrom": [[3.469, 1.321, 10.204], [4.858, 1.587, 7.825], [5.076, 7.035, 9.7], [4.294, 5.002, 6.903], [8.719, 0.811, 11.187], [2.982, 1.014, 11.717], [2.464, 8.839, 12.916], [9.667, 4.363, 6.308], [8.791, 8.791, 8.451], [6.265, 6.718, 13.53], [9.619, 6.216, 7.971], [8.195, 3.984, 6.928], [4.278, 0.881, 12.676], [8.882, 0.385, 5.356], [7.023, 5.058, 6.572], [8.57, 2.34, 10.742], [2.601, 3.229, 6.092], [2.612, 0.888, 16.9], [6.604, 3.902, 10.728], [2.325, 1.642, 6.192], [1.411, 7.718, 12.401], [7.65, 1.052, 6.202], [6.416, 9.49, 12.815], [9.894, 7.629, 8.707], [9.352, 2.592, 15.977], [5.708, 5.776, 7.16], [1.197, 8.036, 6.432], [5.236, 1.937, 15.132], [0.794, 8.129, 8.029], [0.125, 5.529, 6.877], [5.599, 8.556, 10.126], [8.999, 10.402, 8.457], [2.305, 1.253, 7.796], [9.113, 5.595, 16.818], [0.942, 1.291, 5.45], [7.701, 0.554, 7.754], [5.988, 5.991, 8.748], [3.509, 1.893, 8.702], [9.212, 0.817, 12.743], [7.61, 7.768, 11.408], [2.578, 5.102, 15.225], [0.524, 9.231, 5.579], [6.707, 9.078, 11.179], [6.571, 3.633, 12.341], [2.063, 2.23, 12.273], [8.339, 3.732, 8.525], [10.359, 7.595, 11.947], [3.242, 3.494, 8.712], [4.696, 9.592, 7.268], [5.389, 7.23, 6.498], [7.774, 2.646, 6.149], [4.857, 0.524, 6.567], [4.173, 8.086, 7.176], [9.121, 4.818, 10.686], [3.883, 7.493, 8.67], [3.593, 0.827, 5.583], [8.104, 3.713, 10.088], [0.789, 1.932, 14.612], [9.328, 4.735, 12.286], [1.544, 5.079, 7.537], [6.196, 0.616, 5.669], [10.352, 3.569, 12.703], [2.273, 10.071, 11.853], [10.209, 7.506, 10.323], [0.556, 6.672, 5.811], [9.619, 0.244, 9.942], [9.578, 8.71, 12.821], [10.387, 0.167, 5.936], [2.803, 8.039, 6.315], [2.924, 4.26, 7.307], [1.163, 2.958, 13.399], [10.269, 0.291, 7.547], [4.958, 2.675, 22.404], [8.412, 0.881, 22.852], [6.024, 4.413, 23.82], [1.627, 6.168, 15.94], [1.749, 6.159, 24.797], [4.976, 6.172, 22.303], [2.266, 2.695, 19.204], [1.366, 6.241, 21.101], [6.49, 9.765, 19.245], [0.477, 6.031, 17.505], [5.542, 4.267, 20.088], [8.426, 7.83, 22.819], [9.434, 0.911, 24.575], [8.077, 8.095, 15.306], [10.015, 9.649, 20.034], [6.022, 0.913, 23.827], [8.22, 2.66, 24.921], [3.078, 7.911, 24.758], [6.912, 6.165, 23.202], [1.694, 6.584, 19.078], [8.046, 0.763, 19.204], [1.749, 9.657, 24.8], [3.993, 7.908, 22.901], [6.912, 2.662, 23.202], [1.451, 2.644, 21.087], [8.218, 6.155, 24.917], [2.931, 7.832, 21.023], [4.996, 10.452, 17.83], [5.532, 0.846, 20.113], [9.995, 2.636, 20.345], [9.436, 4.411, 24.562], [0.422, 7.943, 21.605], [6.5, 2.495, 19.397], [3.074, 0.909, 24.748], [10.497, 2.653, 23.858], [10.003, 8.007, 17.495], [6.912, 9.663, 23.205], [8.429, 4.479, 22.777], [2.489, 6.145, 22.928], [8.217, 9.657, 24.928], [10.496, 6.158, 23.861], [10.496, 9.657, 23.87], [6.021, 7.913, 23.829], [0.709, 4.406, 25.635], [4.012, 4.419, 22.915], [4.018, 0.91, 22.874], [0.862, 2.196, 16.783], [9.038, 4.358, 20.775], [3.333, 7.844, 18.877], [6.63, 2.065, 12.741], [9.434, 7.911, 24.57], [8.972, 7.915, 20.81], [3.076, 4.413, 24.747], [2.492, 9.638, 22.918], [2.986, 0.962, 21.007], [0.543, 0.843, 21.662], [7.54, 9.582, 21.202], [7.948, 8.192, 19.048], [9.443, 9.999, 17.868], [4.953, 9.644, 22.396], [0.709, 0.911, 25.644], [9.095, 0.903, 20.922], [4.109, 5.868, 18.765], [4.608, 2.677, 18.508], [0.503, 4.461, 21.577], [1.748, 2.658, 24.795], [0.708, 7.905, 25.642], [7.565, 2.625, 21.214], [1.52, 9.663, 21.067], [2.99, 4.439, 20.969], [8.034, 3.965, 18.941], [2.49, 2.704, 22.925], [3.332, 9.86, 15.923], [9.8, 6.216, 12.713], [7.822, 7.952, 13.414], [7.423, 6.233, 21.07], [5.271, 8.099, 19.579], [5.061, 3.911, 15.094], [7.334, 0.006, 10.759], [3.742, 4.128, 19.28], [6.791, 4.548, 15.63], [3.918, 5.758, 14.569], [7.472, 0.673, 14.929], [6.046, 6.187, 19.582], [8.091, 3.834, 16.893], [9.843, 6.136, 20.079], [4.664, 6.24, 11.032], [7.901, 4.361, 12.961], [5.781, 0.704, 13.6], [6.6, 6.201, 17.717], [6.238, 0.643, 16.38], [2.348, 9.459, 14.444], [7.401, 9.839, 17.284], [5.05, 10.057, 15.227], [9.893, 10.466, 15.889], [3.26, 8.408, 16.983], [6.848, 2.178, 17.343], [4.7, 6.425, 12.891], [9.285, 1.066, 14.65], [8.055, 7.334, 17.061], [3.324, 3.991, 16.201], [0.123, 1.05, 18.161], [2.453, 9.701, 19.251], [3.507, 0.97, 18.891], [3.881, 8.062, 12.905], [0.698, 4.047, 17.49], [5.226, 4.236, 13.05], [1.884, 4.26, 14.035]]}, "structure_after_r2SCAN": {"cell_angstrom": [10.5, 10.5, 31.0], "elements": "O O Si O Si Si Si O O O O Si O O O O O O O Si O Si O Si O Si Si O O Si O Si O O O O O Si O O Si O Si Si O O Si O O O O Si Si O O O Si O Si O O O O O O O O Si O Si Si O O O O O Hf O O Hf Hf Hf O O Hf O O O O O Hf O O Hf Hf Hf Hf O O O O O Hf O Hf O O O Hf O O O O O O O Hf Hf Hf Hf Hf O Hf Hf O O O O O O Hf O O Hf O O O Hf O O Hf O O O Ti O Sn O O Sn O Ti O O O Sn Sn O O O Ti O Ti O O O O O O Ti Ti Sn O O O Sn O O O O", "tags": "101011100100100101101010100100100100001110111010000001001110011101100010112121111111211222211212121111211221211222221111112121111111211112211111111111111111111111111111111111111111", "positions_angstrom": [[3.432, 1.271, 10.177], [4.858, 1.587, 7.825], [5.061, 7.015, 9.679], [4.294, 5.002, 6.903], [8.679, 0.809, 11.128], [2.829, 0.859, 11.609], [2.391, 8.703, 12.807], [9.667, 4.363, 6.308], [8.791, 8.791, 8.451], [6.25, 6.594, 13.347], [9.619, 6.216, 7.971], [8.195, 3.984, 6.928], [4.089, 0.754, 12.616], [8.882, 0.385, 5.356], [7.023, 5.058, 6.572], [8.523, 2.342, 10.727], [2.601, 3.229, 6.092], [2.486, 0.721, 16.721], [6.549, 3.891, 10.666], [2.325, 1.642, 6.192], [1.333, 7.541, 12.415], [7.65, 1.052, 6.202], [6.369, 9.423, 12.706], [9.894, 7.629, 8.707], [9.254, 2.428, 15.932], [5.708, 5.776, 7.16], [1.197, 8.036, 6.432], [5.025, 1.793, 14.987], [0.794, 8.129, 8.029], [0.125, 5.529, 6.877], [5.552, 8.542, 10.092], [8.999, 10.402, 8.457], [2.305, 1.253, 7.796], [8.916, 5.455, 16.588], [0.942, 1.291, 5.45], [7.701, 0.554, 7.754], [5.988, 5.991, 8.748], [3.509, 1.893, 8.702], [9.167, 0.822, 12.68], [7.616, 7.762, 11.257], [2.507, 4.977, 15.084], [0.524, 9.231, 5.579], [6.693, 9.066, 11.083], [6.47, 3.565, 12.26], [1.793, 1.988, 12.144], [8.339, 3.732, 8.525], [10.291, 7.558, 11.923], [3.242, 3.494, 8.712], [4.696, 9.592, 7.268], [5.389, 7.23, 6.498], [7.774, 2.646, 6.149], [4.857, 0.524, 6.567], [4.173, 8.086, 7.176], [9.073, 4.805, 10.707], [3.883, 7.493, 8.67], [3.593, 0.827, 5.583], [8.064, 3.716, 10.069], [0.747, 1.919, 14.61], [9.222, 4.706, 12.306], [1.544, 5.079, 7.537], [6.196, 0.616, 5.669], [10.316, 3.637, 12.785], [2.211, 9.862, 11.664], [10.204, 7.459, 10.312], [0.556, 6.672, 5.811], [9.624, 0.248, 9.936], [9.534, 8.721, 12.745], [10.387, 0.167, 5.936], [2.803, 8.039, 6.315], [2.924, 4.26, 7.307], [1.112, 2.851, 13.326], [10.269, 0.291, 7.547], [4.728, 2.476, 22.112], [8.174, 0.68, 22.572], [5.784, 4.212, 23.534], [1.41, 5.991, 15.634], [1.509, 5.958, 24.511], [4.742, 5.968, 22.006], [2.009, 2.457, 18.833], [1.149, 6.065, 20.81], [6.297, 9.572, 19.007], [0.286, 5.938, 17.226], [5.304, 4.096, 19.772], [8.187, 7.627, 22.542], [9.194, 0.709, 24.289], [7.881, 8.018, 15.155], [9.802, 9.446, 19.792], [5.782, 0.711, 23.542], [7.98, 2.459, 24.636], [2.839, 7.71, 24.473], [6.672, 5.964, 22.916], [1.477, 6.484, 18.806], [7.846, 0.588, 18.964], [1.509, 9.455, 24.515], [3.758, 7.709, 22.617], [6.673, 2.46, 22.917], [1.235, 2.464, 20.776], [7.978, 5.953, 24.632], [2.715, 7.636, 20.761], [4.81, 10.232, 17.615], [5.328, 0.658, 19.879], [9.781, 2.454, 20.084], [9.196, 4.21, 24.276], [0.205, 7.75, 21.373], [6.288, 2.322, 19.161], [2.835, 0.707, 24.462], [10.258, 2.451, 23.573], [9.804, 7.862, 17.282], [6.673, 9.461, 22.92], [8.196, 4.289, 22.505], [2.261, 5.927, 22.64], [7.978, 9.455, 24.642], [10.257, 5.957, 23.576], [10.256, 9.455, 23.584], [5.782, 7.711, 23.543], [0.469, 4.204, 25.349], [3.768, 4.214, 22.619], [3.788, 0.713, 22.595], [0.815, 2.131, 16.767], [8.836, 4.188, 20.518], [3.144, 7.676, 18.601], [6.473, 1.981, 12.601], [9.194, 7.71, 24.285], [8.764, 7.726, 20.55], [2.837, 4.211, 24.461], [2.262, 9.45, 22.639], [2.769, 0.797, 20.722], [0.341, 0.658, 21.391], [7.318, 9.381, 20.94], [7.709, 7.957, 18.811], [9.28, 9.848, 17.597], [4.719, 9.443, 22.113], [0.469, 0.71, 25.358], [8.897, 0.724, 20.657], [3.89, 5.702, 18.481], [4.399, 2.465, 18.267], [0.302, 4.275, 21.301], [1.508, 2.456, 24.509], [0.468, 7.704, 25.356], [7.356, 2.443, 20.962], [1.284, 9.46, 20.794], [2.766, 4.195, 20.622], [7.824, 3.819, 18.733], [2.254, 2.512, 22.636], [3.223, 9.744, 15.736], [9.561, 6.244, 12.738], [7.799, 7.839, 13.257], [7.198, 6.02, 20.805], [5.067, 7.909, 19.349], [4.894, 3.755, 14.97], [7.307, 0.002, 10.682], [3.5, 3.947, 18.909], [6.655, 4.345, 15.434], [3.901, 5.65, 14.582], [7.35, 0.627, 14.791], [5.823, 6.001, 19.322], [7.938, 3.676, 16.712], [9.64, 5.968, 19.837], [4.61, 6.194, 10.983], [7.809, 4.229, 12.936], [5.642, 0.595, 13.438], [6.376, 6.019, 17.462], [6.102, 0.486, 16.172], [2.206, 9.417, 14.28], [7.22, 9.67, 17.076], [4.958, 9.92, 15.035], [9.752, 10.264, 15.656], [3.092, 8.242, 16.723], [6.667, 2.04, 17.15], [4.643, 6.313, 12.82], [9.187, 0.998, 14.548], [7.841, 7.166, 16.854], [3.147, 3.882, 16.169], [-0.032, 0.86, 17.966], [2.248, 9.506, 19.006], [3.349, 0.749, 18.674], [3.812, 7.947, 12.893], [0.503, 3.996, 17.419], [5.107, 4.148, 12.946], [2.089, 4.054, 13.814]]}, "run_times": ["melt and quench of 2 cells with the learned potential PET-MAD, 64 runs (180 atoms): 2,502 to 6,397 s each on 4 vCPUs (AMD EPYC, Intel Xeon).", "r²SCAN relaxation, 127 runs (180 atoms): 124 to 801 s each on 16 vCPUs (AMD EPYC, Intel Xeon).", "HSE06 single point, 4 runs (180 atoms): 538 to 1,555 s each on 16 vCPUs (AMD EPYC, Intel Xeon)."]}